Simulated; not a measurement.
{"material": "amorphous Si₈₂Y₁₈ oxynitride with 39% N", "nominal_atomic_percent": {"N": 23.99, "O": 37.52, "Si": 31.56, "Y": 6.93}, "how_its_cells_were_made": "The learned potential PET-MAD-S 1.6 cooled 6 melts of about 101 atoms (starting temperature 3600 to 4300 K) at 79 to 95 K/ps, with its pressure corrected to DFT's, to 45% of their starting temperature, and then to 300 K in a few ps. VASP, in r²SCAN+rVV10 without spin, then relaxed each glass's atoms and volume at 0 K. Springs kept the hot anions from pairing. So fast a quench leaves more disorder than a real glass has, and the composition may really crystallise or unmix.", "cell": "Number 2 of 6. One cell's values scatter about the glass's.", "atoms_in_the_cell": {"N": 23, "O": 36, "Si": 30, "Y": 7}, "structure": {"method": "A learned potential's quench, last relaxed in r²SCAN+rVV10 by our DFT code.", "cubic_cell_side_angstrom": 10.515, "positions_angstrom": {"N": [[4.57, 8.11, 9.65], [6.74, 2.14, 9.14], [4.13, 6.06, 7.96], [0.4, 7.76, 3.47], [8.75, 1.83, 0.86], [0.91, 5.48, 1.68], [4.39, 4.35, 3.49], [3.76, 9.69, 4.47], [4.92, 7.13, 4.45], [5.75, 4.85, 10.17], [0.29, 9.37, 5.59], [5.67, 10.25, 10.16], [7.31, 8.25, 8.46], [6.84, 1.07, 5.32], [8.58, 2.84, 6.26], [8.1, 5.65, 5.78], [6.29, 3.04, 1.78], [9.62, 2.71, 8.93], [6.27, 5.88, 2.2], [2.08, 3.29, 8.12], [3.98, 2.69, 5.93], [8.57, 0.0, 9.73], [4.62, 1.63, 3.7]], "O": [[0.46, 0.18, 0.21], [10.47, 4.32, 6.63], [3.63, 2.69, 1.42], [6.95, 4.52, 7.73], [2.38, 7.53, 5.5], [7.01, 8.97, 5.53], [7.34, 8.18, 3.14], [8.29, 2.66, 3.47], [2.26, 0.82, 2.62], [2.44, 4.93, 5.41], [10.08, 5.2, 4.0], [4.04, 1.38, 8.47], [3.49, 6.54, 2.13], [1.63, 7.61, 0.3], [2.11, 7.8, 8.29], [2.99, 5.32, 10.37], [0.29, 1.43, 6.98], [4.03, 9.26, 1.66], [1.15, 2.66, 0.86], [10.14, 8.53, 8.92], [0.39, 5.97, 9.17], [6.3, 3.59, 5.27], [4.36, 8.38, 6.82], [0.11, 6.73, 6.07], [9.62, 0.89, 4.72], [9.0, 6.62, 1.94], [2.07, 3.14, 3.54], [6.98, 7.98, 0.62], [2.78, 10.24, 10.2], [7.22, 0.47, 2.59], [8.55, 10.22, 7.17], [1.9, 1.02, 5.11], [4.63, 3.7, 8.49], [5.91, 0.07, 7.51], [8.13, 4.55, 0.54], [9.67, 9.78, 1.96]], "Si": [[2.3, 6.16, 1.09], [3.17, 3.81, 4.61], [6.29, 8.57, 9.77], [3.82, 8.19, 5.21], [3.54, 2.76, 7.59], [9.44, 0.22, 0.69], [2.15, 2.43, 2.08], [7.5, 4.15, 6.23], [3.13, 0.65, 4.1], [0.47, 0.48, 5.65], [7.44, 7.13, 1.95], [6.64, 4.61, 1.1], [4.76, 6.02, 3.15], [5.46, 2.17, 5.18], [8.38, 1.75, 9.64], [7.61, 1.97, 2.14], [4.15, 9.53, 0.08], [4.28, 5.2, 9.39], [8.69, 9.28, 8.55], [8.33, 1.9, 4.89], [5.57, 0.84, 8.89], [9.97, 2.84, 7.27], [6.24, 3.74, 8.95], [0.86, 7.9, 5.12], [0.83, 7.51, 9.32], [9.74, 5.44, 5.56], [10.41, 6.27, 2.78], [4.79, 2.94, 2.55], [3.77, 7.68, 8.22], [7.07, 10.3, 6.44]], "Y": [[5.64, 9.6, 3.16], [1.54, 9.43, 1.65], [1.62, 1.48, 9.41], [10.19, 4.3, 0.12], [1.82, 5.44, 7.32], [6.43, 7.06, 6.5], [9.04, 9.27, 3.93]]}}, "density": {"method": "The volume that VASP's r²SCAN+rVV10 gave after the learned potential's quench.", "known_error": "It was 4% from the measured density (root mean square) in 45 oxide glasses and dense films.", "g_per_cm3": 3.37}, "thermal_conductivity": {"method": "Calculated by the harmonic theory of Allen and Feldman, in r²SCAN+rVV10 without spin, by our plane-wave PAW DFT code. That relaxed the cell's atoms again at its volume, to 0.003 eV/Å, and found its force constants by perturbation theory, at 500 eV and Γ. They were interpolated to 4×4×4 wavevectors, with the long-ranged forces of the Born charges. A mode's diffusivity sums its couplings to the others by the heat flux, and we gave that sum's delta function a Gaussian's standard deviation of 1.6 meV, which is four spacings of the lower half of the modes. The modes have Bose–Einstein statistics, and the structure is frozen at every temperature. Anharmonicity, the long free paths of sound waves, any electrons' heat and a film's interfaces are left out.", "known_error": "It usually reads low, and it failed its check on films. For about 55 bulk oxide glasses at room temperature, it gave a median 0.8 of the measured value, and 0.65 to 1.1 for eight in ten. About a quarter of those were measured as diffusivities, which we multiplied by our own heat capacities. For 19 oxide and nitride films the median was 0.8 too, but that range was 0.5 to 1.6, and it predicted the changes between one laboratory's films no better than assuming none. In–Zn and In–Ga–Zn oxides read 0.45 to 0.75, and no oxide of Hf or Zr could be checked. Other temperatures are nearly unchecked, and the cold values can be much lower still, as Si₃N₄'s was at 100 K.", "at_300_k_w_per_m_k": 0.987, "along_x_y_and_z_at_300_k_w_per_m_k": [1.09, 0.906, 0.961], "by_temperature_w_per_m_k": {"100 K": 0.429, "150 K": 0.637, "200 K": 0.789, "250 K": 0.902, "300 K": 0.987, "400 K": 1.1, "500 K": 1.18, "600 K": 1.22}}, "dielectric_response": {"method": "Perturbation theory in r²SCAN+rVV10 by our DFT code, on a shifted 2×2×2 mesh, with the ions' part from the harmonic modes at Γ. One soft mode can dominate that part in a cell.", "known_error": "These weren't themselves checked against measurements. In 356 oxide cells both constants were a median 2% above those of a method in VASP, whose static constant erred by about 25% against measured oxides. That one was 1.6 to 1.8 times too high for five of nine films with much La or Zr, and only 0.4 to 0.6 of the four highest measured constants, those of Nb₂O₅, SrTa₂O₆, LaLuO₃ and a bismuth borate.", "electronic_dielectric_constant": 3.37, "static_dielectric_constant": 9.27, "mean_born_charges_e": {"N": -2.3, "O": -1.99, "Si": 3.28, "Y": 3.77}}, "run_times": ["r²SCAN+rVV10 relaxation, perturbation theory with a field and Allen–Feldman sums in our DFT code (96 atoms): 370 s on 16 vCPUs (AMD EPYC)."]}